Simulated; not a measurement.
{"step": "cyclo[CCHCHCHCH]* → cyclo[CCCHCHCH]* + H*", "face": "tetragonal MoSi₂(110)", "about": "Part of a network of reactions for the thermal atomic layer deposition of MoSi2 on itself. The slab was cut from the crystal at rev-vdW-DF2's lattice (a = 3.215, c = 7.867 Å), and is 6.8 Å thick, with its lowest 50% of atoms held and Mo and Si outermost. In rev-vdW-DF2 its surface energy is 8% above that of the lowest face that was tried, (112), at chemical potentials midway between those of the film's equilibria with its two neighbouring solids. In rev-vdW-DF2's tests of this slab with Cl, CO and an adatom, a finer k-mesh than the energies' moved an energy of adsorption by up to 0.005 eV (0.2%), a wider cell (where the site was the same) by 0.007 eV (0.3%), and more held layers by 0.04 eV (2.1%), where the percentages are of those energies' mean size. The film is taken to be this form of the crystal, though it may grow in another, or be amorphous.", "method": "Plane-wave PAW DFT in our DFT code. rev-vdW-DF2 made the structures and vibrations, from starts that learned potentials proposed, and r²SCAN+rVV10, optB88-vdW and RPBE are single points on those structures. optB88-vdW is close kin to rev-vdW-DF2, so their agreement shows little, and RPBE has no dispersion, so it binds large fragments too weakly. A star marks what is adsorbed. Each fragment is alone in its cell on a clean face, where a film that grows is crowded and rough. Energies are electronic, with no zero-point energy unless they say so. The slab is Mo28Si56, with its lowest 42 atoms held, in a cell of 1.25 nm² by 25 Å, with a dipole correction. Its k-mesh is 2×2 shifted for structures and 3×3 for energies, which are extrapolated from a Gaussian smearing of 0.2 eV. Each energy had a search for lower electronic states. rev-vdW-DF2's also tested for a magnet, and the other methods have spin only where it found one. Wavenumbers are with the slab held still, so by the reduced mass the stretch of a bond to one of its atoms is too low, by up to about half where that atom is much the lighter. Reactants and products are each at their lowest found, and apart, from runs that aren't among those timed here. Atoms count as bonded within 1.22 times the sum of their covalent radii plus 0.1 Å, and hollows of different stacking aren't told apart.", "search": "The learned potential PET-MAD began 18 scans and 40 guesses with the bonds half made, and refined the lowest, which it also tried at 24 other places. Another learned potential climbed from 32 copies of the lowest tops. DFT tried 1 of the lowest paths, and a lower one may exist. Moves between sites and conformers are taken to be faster than the step. One calculator jumped between all these structures, which is the likely cause of any warning on its trajectory's energy.", "known_errors": ["Against 15 barriers of small molecules on Ru, Rh, Ir and NiAl, derived from measurements (three are those of functionals that match molecular beams, one of them RPBE), the mean absolute error was 0.41 eV (46% of the mean size) in rev-vdW-DF2, 0.50 (55%) in r²SCAN+rVV10, 0.35 (39%) in optB88-vdW and 0.16 (18%) in RPBE. On average rev-vdW-DF2 put the 7 from the gas 0.56 eV (77%) too low, the 5 splittings on the surface 0.29 eV (31%) too low and the 3 recombinations 0.28 eV (22%) too high. In rev-vdW-DF2, 29 differences between them of over 0.2 eV (0.87 on average) were 58% off, and 86% had the right sign. So rev-vdW-DF2 missed our pass mark (0.2 eV and 25%, with differences under 50% off and 85% right in sign). RPBE met it. Trends between faces are barely tested. No measured case had a halogen, a precursor or a large ligand, or was on Mo or a silicide.", "A random 162 steps were searched again on PET-MAD alone, about three times as hard and from another seed. In rev-vdW-DF2 its top was over 0.1 eV lower (about 14% of a typical barrier) in 24, and that much higher in 11. Only 10 of the lower ones were converged saddles that lead to the products, and those were at most 0.5 eV lower.", "As a test of the program alone, VASP made r²SCAN+rVV10 single points on the same structures for 1099 steps of smaller fragments without spin. Its barriers differed from our DFT code's by a mean 0.004 eV (0.6% of their mean size), and by at most 0.03."], "outcome": "The top is a saddle that was converged on DFT's forces, with a negative curvature along its mode. DFT relaxations from its two sides gave the structures before and after it. Those could stop at 0.05 eV/Å, so either may be a shelf and no true minimum.", "top_above_the_reactants_eV": {"rev-vdW-DF2": 0.56, "r²SCAN+rVV10": 0.55, "optB88-vdW": 0.55, "RPBE": 0.48, "range": "0.08 eV, 15% of their mean size (0.01 eV without RPBE)"}, "reaction_energy_eV": {"rev-vdW-DF2": -0.57, "r²SCAN+rVV10": -0.64, "optB88-vdW": -0.56, "RPBE": -0.45, "range": "0.19 eV, 34% of their mean size (0.08 eV without RPBE)", "signs": "agree"}, "rates": {"about": "By transition-state theory, at kT/h over the highest in free energy of the top and the two sides, with no tunnelling, diffusion or count of equivalent paths. Where two fragments meet, a constant is per site, and is to be multiplied by both coverages. The adsorbate's atoms vibrate harmonically on a rigid slab, with imaginary modes and those under 50 cm⁻¹ raised to that, which understates the entropy of what is loosely bound.", "°C": [200, 300, 400], "forward": {"rev-vdW-DF2_zero_point_change_to_the_top_eV": -0.21, "rev-vdW-DF2_prefactor_over_the_top_at_300_°C_per_s": "4.6e+13", "log10_rate_constant_per_s": {"rev-vdW-DF2": [9.8, 10.5, 11.1], "r²SCAN+rVV10": [9.9, 10.6, 11.2], "optB88-vdW": [9.9, 10.7, 11.2], "RPBE": [10.6, 11.2, 11.7], "range": [0.8, 0.7, 0.6], "range_without_RPBE": [0.1, 0.2, 0.1]}}, "backward": {"rev-vdW-DF2_zero_point_change_to_the_top_eV": -0.06, "rev-vdW-DF2_prefactor_over_the_top_at_300_°C_per_s": "3.4e+13", "log10_rate_constant_per_s": {"rev-vdW-DF2": [2.1, 4.1, 5.6], "r²SCAN+rVV10": [1.5, 3.6, 5.2], "optB88-vdW": [2.3, 4.3, 5.8], "RPBE": [4.1, 5.8, 7.0], "range": [2.6, 2.2, 1.8], "range_without_RPBE": [0.8, 0.7, 0.6]}}}, "in_rev-vdW-DF2": {"apart": {"cyclo[CCHCHCHCH]*": "C to 1 Mo and 1 Si; C to 1 Mo (×4)", "cyclo[CCCHCHCH]*": "C to 1 Mo and 1 Si (×2); C to 1 Mo (×3)", "H*": "H to 1 Mo"}, "along_the_path": {"before": {"eV_against_the_top_on_the_structures_mesh": -0.44, "parting_C2–H3_Å": 1.15, "bonded": "C to 1 Mo and 1 Si (×2); H to 1 Mo; C to 1 Mo"}, "top": {"eV_against_the_top_on_the_structures_mesh": 0.0, "parting_C2–H3_Å": 1.66, "bonded": "C to 1 Mo and 1 Si (×2); H to 1 Mo"}, "after": {"eV_against_the_top_on_the_structures_mesh": -0.39, "parting_C2–H3_Å": 2.73, "bonded": "C to 1 Mo and 1 Si (×2); H to 1 Mo"}}, "at_the_top": {"bonds_to_the_slab_Å": {"C1–Si(s)": [1.86], "C1–Mo(s)": [2.42], "C2–Si(s)": [1.93], "C2–Mo(s)": [2.36], "H3–Mo(s)": [1.78]}, "own_bonds_Å": {"C1–C2": 1.48, "C2–C4": 1.44, "C4–H5": 1.09, "C4–C6": 1.4, "C6–H7": 1.09, "C1–C8": 1.41, "C6–C8": 1.43, "C8–H9": 1.09}, "bader_charge_e": -1.75, "bader_charges_e": {"C1": -0.84, "C2": -0.72, "H3": -0.15, "C4": -0.04, "H5": 0.04, "C6": -0.03, "H7": 0.04, "C8": -0.09, "H9": 0.04}, "work_function_eV": {"clean": 4.45, "with_it": 4.33}, "d_band_centre_of_the_bonded_atoms_when_clean_eV": -0.11, "largest_move_of_a_slab_atom_Å": 0.22, "wavenumbers_cm-1": "851i 77 130 205 273 296 376 453 559 628 718 776 821 850 881 993 1048 1086 1128 1218 1306 1364 1418 1659 3096 3106 3122", "structure_Å": "C1 0.00 0.00 1.49; C2 -1.17 -0.90 1.56; H3 -0.67 -2.47 1.70; C4 -1.88 -0.52 2.75; H5 -2.81 -0.98 3.11; C6 -1.22 0.56 3.34; H7 -1.55 1.09 4.23; C8 -0.05 0.88 2.59; H9 0.70 1.62 2.87; Si(s) 0.94 -0.64 0.01; Mo(s) -0.10 1.86 -0.05; Si(s) -1.94 -0.15 -0.04; Mo(s) -0.99 -2.63 -0.04"}}, "run_times": ["a search for a fragment's poses with the learned potential PET-MAD (93 atoms): 1,099 s on 16 vCPUs (Intel Xeon).", "a search for a step's saddles with the learned potential PET-MAD (93 atoms): 1,521 s on 16 vCPUs (Intel Xeon).", "rev-vdW-DF2 search for a saddle and its ends in our DFT code, with the learned potential PET-MAD choosing the steps (93 atoms): 1,143 s on 16 vCPUs (Intel Xeon).", "rev-vdW-DF2 relaxation of a slab in our DFT code (84 atoms): 23 s on 16 vCPUs (AMD EPYC).", "rev-vdW-DF2 single point on a slab in our DFT code, with a search for lower electronic states, 3 runs (84 to 93 atoms): 23 to 352 s each on 16 vCPUs (AMD EPYC, Intel Xeon).", "r²SCAN+rVV10 single point on a slab in our DFT code, with a search for lower electronic states, 2 runs (84 to 93 atoms): 89 to 261 s each on 16 vCPUs (AMD EPYC, Intel Xeon).", "optB88-vdW single point on a slab in our DFT code, with a search for lower electronic states, 2 runs (84 to 93 atoms): 34 to 101 s each on 16 vCPUs (AMD EPYC, Intel Xeon).", "RPBE single point on a slab in our DFT code, with a search for lower electronic states, 2 runs (84 to 93 atoms): 37 to 105 s each on 16 vCPUs (AMD EPYC, Intel Xeon).", "searches for saddles and their ends with a learned potential, and not DFT (93 atoms): 19 s on one shared H100.", "rev-vdW-DF2 force constants of an adsorbate by finite differences in our DFT code, 2 runs (93 atoms): 361 to 508 s each on 16 vCPUs (AMD EPYC)."]}